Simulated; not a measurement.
{"formula": "LaI3", "space_group": "Cmcm", "property": "spin–orbit splittings at the band edges", "method": {"name": "r²SCAN with spin–orbit coupling", "program": "dft", "known_error": "In our tests on 11 semiconductors with no atom heavier than tellurium, r²SCAN's split-off energies were typically 5% under the measured ones (in Carrier and Wei, arXiv:cond-mat/0403409), while its gaps are usually too narrow, and its spin splittings have had only one test against measurement (Sakano et al., arXiv:1205.3005)."}, "notes": ["The bands, and so the gap, were made self-consistent with spin–orbit coupling, with no atom moved.", "The crystal has an inversion, which with time reversal keeps every level twofold, so no band's spins are split.", "Coordinates of k are in the reciprocal axes of the conventional cell.", "The remaining notes are on the crystal's structure and ground state.", "The gap of a halide in r²SCAN+rVV10 is typically 25 to 35% too narrow, by our tests.", "With spin–orbit coupling a gap in r²SCAN+rVV10 is usually too narrow, so it needn't be nearer the real one than the gap without."], "caution": "Some of these results are doubtful; see the notes after them.", "structure": {"cell": {"a": 4.43, "b": 14.004, "c": 10.072}, "sites": [["La", "4c", 0, 0.243, 0.25], ["I", "4c", 0, 0.5789, 0.25], ["I", "8f", 0, 0.144, 0.5645]], "relaxed_in": "r²SCAN+rVV10", "starting_structure": "a calculated one from the Materials Project"}, "values": {"r²SCAN_gap_without_the_coupling_eV": 2.19, "r²SCAN_gap_with_the_coupling_eV": 1.96, "valence_top_at": "Γ", "conduction_bottom_at": "zone-boundary point k = (0, 1, 0)", "valence_spin_splitting_meV": 0, "valence_spin_splitting_coefficient_α_eV_Å": 0, "conduction_spin_splitting_meV": 0, "conduction_spin_splitting_coefficient_α_eV_Å": 0}, "measured": ["Measured: band gap 3.3 eV."], "ground_state": {"method": "r²SCAN+rVV10", "program": "dft", "energy_above_hull_meV_per_atom": 0, "magnetic_order": "none"}, "notes_on_the_results": {"notes": ["Without the coupling, the valence edge at Γ has three levels within 557 meV. With it, the second pair of levels there lies 392 meV lower than the first, and the third 733 meV lower. The closest fit to one threefold level has a split-off energy of 395 meV. That doesn't count as a value, since levels so far apart may be unrelated, and fit by chance.", "Without the coupling, the conduction edge isn't a threefold level that lies clear of the other bands, so it gets no split-off energy."]}, "run_times": {"this_property": ["r²SCAN single point, 2 runs (8 atoms): 7 s (45 k-points) and 14 s (144 k-points) on 4 vCPUs (AMD EPYC).", "r²SCAN single point with band energies, 2 runs (8 atoms, 45 k-points): 10 s (bands at 16 k-points) and 17 s (bands at 52 k-points) on 4 vCPUs (AMD EPYC).", "r²SCAN+SOC single point with band energies (8 atoms, 45 k-points, with a search for the band edges over many further k-points): 11 s on 16 vCPUs (AMD EPYC).", "Together these used 6.1 vCPU-minutes."]}}